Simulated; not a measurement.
{"formula": "FeRu6P4", "space_group": "P-6m2", "property": "electric field gradients and quadrupole couplings", "method": {"name": "r²SCAN", "program": "dft", "known_error": "In our tests on 74 crystals, none a known magnet or with a U, 83 quadrupole couplings lay typically 10% from the measured ones, but small ones can be far off, and in four salts with nearly degenerate d orbitals Fe's Mössbauer splittings were mostly 1.6 to 3 times too large."}, "notes": ["The gradients are for atoms at rest. Vzz is the tensor's principal value of largest size. A coupling is the size of eQVzz/h, for the isotope's tabulated quadrupole moment Q (Stone, IAEA, INDC(NDS)-0833, 2021). A site's number counts its element's sites in the structure's order.", "The gradients are those of the magnetic state, whose order, uneven filling of the orbitals or slight distortion can give a site a gradient or an asymmetry that the structure's symmetry forbids. Where it makes a site's atoms differ, the largest is given. An NQR line leaves out the hyperfine field of that order, which would split it.", "The remaining notes are on the crystal's structure and ground state.", "r²SCAN puts the magnetic metals Cr, Fe and Co too low in energy beside many of their compounds, so one that has been made can seem unstable, most of all where that element is among its competing phases.", "r²SCAN can give a metal moments that are too large, or that the real one lacks, and can choose the wrong order."], "caution": "Some of these results are doubtful; see the notes after them.", "values": {"sites": {"Fe": {"Vzz_1e21_V_per_m2": -4.14, "asymmetry": 0.0}, "Ru1": {"Vzz_1e21_V_per_m2": -6.53, "asymmetry": 0.79, "Vzz_axis": "at right angles to c (towards a neighbouring P)", "isotope": "101Ru", "quadrupole_coupling_size_MHz": 72.7, "highest_NQR_line_MHz": 19.9}, "Ru2": {"Vzz_1e21_V_per_m2": -7.39, "asymmetry": 0.6, "Vzz_axis": "at right angles to c", "isotope": "101Ru", "quadrupole_coupling_size_MHz": 82.2, "highest_NQR_line_MHz": 23.2}, "P1": {"Vzz_1e21_V_per_m2": 0.95, "asymmetry": 0.0}, "P2": {"Vzz_1e21_V_per_m2": -3.53, "asymmetry": 0.68}}}, "structure": {"cell": {"a": 6.913, "c": 3.561}, "sites": [["Fe", "1a", 0, 0, 0], ["Ru", "3j", 0.5357, 0.4643, 0], ["Ru", "3k", 0.191, 0.809, 0.5], ["P", "1c", "1/3", "2/3", 0], ["P", "3k", 0.8123, 0.1877, 0.5]], "relaxed_in": "r²SCAN", "starting_structure": "a calculated one from the Alexandria database"}, "ground_state": {"method": "r²SCAN", "program": "dft", "energy_above_hull_meV_per_atom": 64, "magnetic_order": "antiferromagnetic", "kind_of_order_is_decided_in_this_method": false}, "notes_on_the_results": {"notes": ["By Löwdin's projections, Ru1's d orbitals hold 7.42 electrons, and dxy + dx²−y² − (dxz + dyz)/2 − dz² is −0.02, with z along the axis of Vzz; Ru2's d orbitals hold 7.50 electrons, and dxy + dx²−y² − (dxz + dyz)/2 − dz² is +0.08, with z along the axis of Vzz. These counts move charge from anions to cations, so they compare only between sites with like neighbours, and to about 0.03 electron. A positive imbalance makes Vzz more positive, but uneven p orbitals, which aren't counted, often outweigh it.", "At Fe, P1 and P2, a coarser mesh of k-points may change the gradient by up to a quarter, or by 0.04 × 10²¹ V/m² where it is small.", "The remaining notes are on the crystal's structure and ground state.", "The magnetic order is undecided, since the lowest states are too close to rank with confidence."]}, "run_times": {"this_property": ["r²SCAN single point with electric field gradients, 2 runs (22 atoms, spin-polarised): 49 s (9×9×9 k-mesh) and 51 s (7×7×7 k-mesh) on 16 vCPUs.", "r²SCAN single point (22 atoms, 7×7×7 k-mesh, spin-polarised): 37 s on 16 vCPUs (AMD EPYC).", "Together these used 37 vCPU-minutes."]}}